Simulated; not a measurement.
{"title": "On bare α-Al₂O₃(0001), one Al atom takes 3 CF₃COO", "sort": "removal by an acid", "process": "A model of a step in thermal atomic layer etching. Materials and reagents are varied systematically, so this pair needn't be a known or workable etch.", "surface": "bare α-Al₂O₃(0001). The reacting atom is one of the top Al atoms, chosen for its low coordination. It starts with 3 O as neighbours.", "notation": "Each energy is that of its equation's right side less the left, so it's negative where energy is released. What isn't in square brackets is a gas.", "series": [{"series": "On oxides, a metal atom takes 3 CF₃COO", "what_changes": "the surface", "here": "bare α-Al₂O₃(0001)"}, {"series": "On bare α-Al₂O₃(0001), one Al atom takes 3 of an anionic ligand", "what_changes": "the ligand", "here": "CF₃COO"}, {"series": "On bare α-Al₂O₃(0001), one Al atom takes one CF₃COO after another", "what_changes": "their number", "here": 3}, {"series": "On oxides, a metal atom takes as many CF₃COO as its valence", "what_changes": "the surface", "here": "bare α-Al₂O₃(0001)"}], "method": {"slab": "The slab was cut from the bulk crystal, with 4 Al–O₃–Al layers, of which the lowest is held. Its back is bare and relaxed. For this record DFT relaxed all but the 35 held atoms of the slab's 140 (Al₅₆O₈₄), in a periodic cell of 12.58 by 12.58 Å at 120° (1.37 nm²) that is 27.5 Å high.", "dft": "Plane-wave PAW DFT in our DFT code, with a cutoff of 570 eV (around which the plane waves fade out), the Γ point alone, Gaussian smearing of 0.02 eV and a dipole correction. Each gas is one molecule in a box, at the same cutoff. Structures were converged on r²SCAN+rVV10's own forces, to 0.03 eV/Å unless a doubt says otherwise, by our optimiser, in which a learned potential only chooses the next point. Each energy is then a single point with a search for lower electronic states, magnetic ones included. The values in HSE06-D3(BJ), rev-vdW-DF2, RPBE and ωB97M-V are such single points on r²SCAN+rVV10's structures, and not those methods' own minima or saddles. RPBE has no dispersion term, so can put a state that dispersion binds, as it does a large adsorbed molecule, far too high.", "search": "Each changed surface was searched with the potential PET-MAD-S 1.6, learned from r²SCAN without spin, with D3(BJ) added, in 480 to 528 relaxations from random starts, short hot dynamics, ligands placed anew, hops of anions and hops of protons. Only forms in which every ligand is whole and bonded to the reacting atom, and no other metal atom has moved by over 1.6 Å, were counted. Those counts include a deeper search, from new starts and with more moves of anions, for the surface with 2 CF₃COO on its Al atom and 2 H on its O atoms, the surface with 3 CF₃COO on its Al atom and 3 H on its O atoms and the surface without its Al atom and with 3 H in its place. The vacancy was also searched without the limit on moves, which gained 0.1 eV at most. More starts were then made from these states' forms and their relatives' (with other ligands, or more or fewer, on this slab or a like one), and most were first relaxed and ranked with a second learned potential. Such a start led DFT to the given form of [the surface with 3 CF₃COO on its Al atom and 3 H on its O atoms]. This record's counts and times leave out that ranking, and the starts that weren't kept. Molecules' shapes and spins were searched with the learned potential OrbMol-v2. DFT relaxed the lowest one or few of each, and its own lowest is given. A lower form may exist.", "crystal": "The bulk crystal is Al₂O₃ in the space group R-3c, relaxed in r²SCAN+rVV10, with a 5×5×5 mesh of k-points."}, "known_errors": ["This sort missed our check against whether acetylacetone etches oxide powders continuously, a little or not at all, which tests only an order. Over 9 cases, the energy of an atom's whole removal from one flat face in r²SCAN+rVV10 put 7 of 20 like pairs (35%) in the measured order, where the mark was 75% and chance gives 50%. So these energies alone don't tell which oxides an acid etches. No other acid was tested. Split afterwards, 4 of 6 pairs of one valence were right, but only 3 of the other 14. The likely reason is that these energies lack the entropy of the gas that is used up, and so favour a metal that takes more ligands.", "A search with twice the effort and another seed led DFT to a form of one of the changed surfaces over 0.1 eV lower in 11 of 46 repeated cases (by up to 1.33 eV). Those repeats were made without any deeper search. On halides, slabs with 1.5 to 2.1 times the atoms changed 12 cases' energies by 0.076 eV on average (2.1% of their mean size), and by at most 0.22. VASP, on the same structures and where it found the same total moments, changed 26 cases' energies by 0.035 eV on average (1.3% of their mean size), and by at most 0.18. A finer k-mesh changed 24 cases' energies by 0.007 eV on average (0.2% of their mean size), and by at most 0.08.", "With two or more ligands on the atom, one search alone can miss a far lower form. ", "Molecules and crystals passed our check of the changes between like cases, against measured or tabulated enthalpies, which include the vibrations that these energies lack. r²SCAN+rVV10's mean errors, with their shares of the enthalpies' mean size, were 0.17 eV (5%) for 19 sublimations of halides, 0.10 eV (9%) for 13 gaseous dimers and adducts, 0.31 eV (33%) for 9 gas reactions that each exchange two to four F for Cl (half of it from InF₃ alone) and 0.33 eV (35%) for 4 reactions that form gaseous acetylacetonates. In the first two groups its values mostly lie above the enthalpies. On r²SCAN+rVV10's structures the four shares were 4, 8, 50 and 52% in HSE06-D3(BJ); 11, 10, 39 and 46% in rev-vdW-DF2; 43, 42, 41 and 53% in RPBE; 4, 5, 35 and 24% in ωB97M-V.", "Energies are electronic ones, extrapolated to no smearing, with no zero-point, thermal or entropy terms and no spin–orbit coupling. They hold for this slab and coverage, and the slab's size wasn't varied for this case.", "These are differences between minima. No barrier was calculated, nor any decomposition of the ligands, and each gas is the one written molecule, though some would condense or form larger ones."], "values": [{"quantity": "energy to take up the last ligand from its acid", "definition": "[the surface with 2 CF₃COO on its Al atom and 2 H on its O atoms] + CF₃COOH → [the surface with 3 CF₃COO on its Al atom and 3 H on its O atoms]", "eV": {"r²SCAN+rVV10": -3.13, "HSE06-D3(BJ)": -3.0, "rev-vdW-DF2": -2.79, "RPBE": -1.88, "ωB97M-V": -3.12}, "agreement": "The 4 methods with dispersion agree on the sign, and span 0.34 eV, or 11% of r²SCAN+rVV10's value. RPBE, without dispersion, has the same sign as r²SCAN+rVV10."}, {"quantity": "energy for the atom to leave with its ligands", "definition": "[the surface with 3 CF₃COO on its Al atom and 3 H on its O atoms] → [the surface without its Al atom and with 3 H in its place] + Al(CF₃COO)₃", "eV": {"r²SCAN+rVV10": 6.84, "HSE06-D3(BJ)": 6.87, "rev-vdW-DF2": 6.28, "RPBE": 4.49, "ωB97M-V": 6.89}, "agreement": "The 4 methods with dispersion agree on the sign, and span 0.61 eV, or 9% of r²SCAN+rVV10's value. RPBE, without dispersion, has the same sign as r²SCAN+rVV10."}, {"quantity": "energy of the whole removal from this site", "definition": "[the starting surface] + 3 CF₃COOH → [the surface without its Al atom and with 3 H in its place] + Al(CF₃COO)₃", "eV": {"r²SCAN+rVV10": -2.09, "HSE06-D3(BJ)": -1.69, "rev-vdW-DF2": -1.79, "RPBE": -1.38, "ωB97M-V": -1.91}, "agreement": "The 4 methods with dispersion agree on the sign, and span 0.40 eV, or 19% of r²SCAN+rVV10's value. RPBE, without dispersion, has the same sign as r²SCAN+rVV10."}, {"quantity": "energy of the whole removal from the bulk crystal", "definition": "[one Al atom's share of the bulk crystal] + 3 CF₃COOH → Al(CF₃COO)₃ + 1.5 H₂O", "eV": {"r²SCAN+rVV10": 0.83, "HSE06-D3(BJ)": 1.08, "rev-vdW-DF2": 0.78, "RPBE": 0.32, "ωB97M-V": 0.93}, "agreement": "The 4 methods with dispersion agree on the sign, and span 0.30 eV, or 36% of r²SCAN+rVV10's value. RPBE, without dispersion, has the same sign as r²SCAN+rVV10."}], "notes": ["In the search for the surface with 2 CF₃COO on its Al atom and 2 H on its O atoms, the learned potential met a form 0.60 eV below its own lowest, in which a ligand broke up or bonded to another atom than a metal's, and which DFT didn't calculate. That form was passed over, so the state may be metastable.", "With 2 CF₃COO, the Al atom has moved 2.8 Å from its site.", "With 3 CF₃COO, the Al atom has moved 5.6 Å from its site."], "states": {"about": "All of these are r²SCAN+rVV10's, unless a key names another method. An atom's number is its place in the cell, and a bonded neighbour is any atom within about 1.3 times the sum of the covalent radii. A slab's gap and edges are those of the whole thin slab at its k-points, surface states and underside included, so they aren't the material's own. Where a molecule has no bound empty level, its LUMO is a state of its box. The dipole is the whole cell's, and is positive where its positive end is on top. Numbers differ from state to state. Positions are those of the reacting atom, its ligands and their bonded neighbours, or of the atoms around a vacancy, with the vacuum along +z.", "each": [{"state": "the starting surface", "formula": "Al₅₆O₈₄", "bonded_neighbours_Å": {"Al139": "O130 1.69, O126 1.69, O118 1.69"}, "bonds_that_tie_it_to_the_surface_Å": {"Al139": [1.69, 1.69, 1.69]}, "bader_charges_e": {"Al139": 2.55}, "gap_eV": {"r²SCAN+rVV10": 5.37, "HSE06-D3(BJ)": 6.18}, "band_edges_from_the_vacuum_eV": {"r²SCAN+rVV10": {"highest_filled": -6.65, "lowest_empty": -1.28}, "HSE06-D3(BJ)": {"highest_filled": -7.37, "lowest_empty": -1.19}}, "dipole_e_Å": 0.01}, {"state": "the surface with 2 CF₃COO on its Al atom and 2 H on its O atoms", "formula": "Al₅₆C₄H₂O₈₈F₆", "other_starts_relaxed_by_dft_lie_higher_by_eV": [0.21, 0.3, 0.51, 0.54, 0.61, 0.74], "bonded_neighbours_Å": {"Al139": "O130 1.74, O123 1.81, O116 1.85, O149 1.87, O156 1.93", "H141": "O126 0.97", "H142": "O118 0.96"}, "bonds_that_tie_it_to_the_surface_Å": {"Al139": [1.74, 1.81, 1.85]}, "ligands'_bonds_to_metal_atoms_Å": ["CF₃COO: O143–Al137 1.85, O149–Al139 1.87", "CF₃COO: O150–Al136 1.85, O156–Al139 1.93"], "rise_from_its_starting_place_Å": 0.98, "bader_charges_e": {"Al139": 2.6, "O143": -1.33, "O149": -1.35, "O150": -1.34, "O156": -1.32, "sum over the ligands": -1.79}, "gap_eV": {"r²SCAN+rVV10": 3.86, "HSE06-D3(BJ)": 5.12}, "dipole_e_Å": -0.18}, {"state": "the surface with 3 CF₃COO on its Al atom and 3 H on its O atoms", "formula": "Al₅₆C₆H₃O₉₀F₉", "other_starts_relaxed_by_dft_lie_higher_by_eV": [0.72, 0.95, 0.99, 1.14, 1.27, 1.29, 1.33], "bonded_neighbours_Å": {"Al139": "O114 1.87, O128 1.87, O121 1.88, O150 1.92, O158 1.92, O151 1.92", "H141": "O126 0.96", "H142": "O130 0.96", "H143": "O118 0.97"}, "bonds_that_tie_it_to_the_surface_Å": {"Al139": [1.87, 1.87, 1.88]}, "ligands'_bonds_to_metal_atoms_Å": ["CF₃COO: O144–Al137 1.84, O150–Al139 1.92", "CF₃COO: O151–Al139 1.92, O157–Al135 1.84", "CF₃COO: O158–Al139 1.92, O164–Al134 1.84"], "rise_from_its_starting_place_Å": 1.15, "bader_charges_e": {"Al139": 2.6, "O144": -1.34, "O150": -1.33, "O151": -1.33, "O157": -1.34, "O158": -1.33, "O164": -1.34, "sum over the ligands": -2.67}, "gap_eV": {"r²SCAN+rVV10": 3.96, "HSE06-D3(BJ)": 5.23}, "band_edges_from_the_vacuum_eV": {"r²SCAN+rVV10": {"highest_filled": -7.0, "lowest_empty": -3.05}, "HSE06-D3(BJ)": {"highest_filled": -7.8, "lowest_empty": -2.57}}, "dipole_e_Å": -0.29}, {"state": "CF₃COOH", "formula": "C₂HO₂F₃", "bonded_neighbours_Å": {"H1": "O2 0.97"}, "bader_charges_e": {"H1": 0.61, "O8": -1.18}}, {"state": "the surface without its Al atom and with 3 H in its place", "formula": "Al₅₅H₃O₈₄", "bonded_neighbours_Å": {"H140": "O130 0.96", "H141": "O126 0.97", "H142": "O118 0.96", "O130": "H140 0.96, Al111 1.80, Al102 1.89", "O118": "H142 0.96, Al107 1.80, Al104 1.89", "O126": "H141 0.97, Al112 1.79, Al105 1.86"}, "gap_eV": {"r²SCAN+rVV10": 5.38, "HSE06-D3(BJ)": 6.21}, "dipole_e_Å": 0.02}, {"state": "Al(CF₃COO)₃", "formula": "AlC₆O₆F₉", "bonded_neighbours_Å": {"Al1": "O22 1.92, O8 1.92, O15 1.92, O9 1.93, O2 1.93, O16 1.93, C10 2.23, C3 2.23, C17 2.23"}, "bader_charges_e": {"Al1": 2.58, "O2": -1.29, "O8": -1.29, "O9": -1.29, "O15": -1.29, "O16": -1.29, "O22": -1.3}, "homo_lumo_gap_eV": {"r²SCAN+rVV10": 6.26, "HSE06-D3(BJ)": 7.69}}, {"state": "H₂O", "formula": "H₂O", "bonded_neighbours_Å": {"H1": "O2 0.96"}, "bader_charges_e": {"H1": 0.57, "O2": -1.14}}]}, "run_times": ["r²SCAN+rVV10 relaxation in our DFT code, with the learned potential PET-MAD choosing the steps, 18 runs (140 to 164 atoms): 36 to 570 s each on 16 vCPUs (AMD EPYC, AMD EPYC 9755, Intel Xeon).", "r²SCAN+rVV10 single point in our DFT code, with a search for lower electronic states, 18 runs (140 to 164 atoms): 47 to 199 s each on 16 vCPUs (AMD EPYC, AMD EPYC 9755, Intel Xeon).", "search for low forms with the learned potential PET-MAD and D3(BJ), 9 runs (142 to 164 atoms): 1,704 to 5,005 s each on 16 vCPUs (AMD EPYC, Intel Xeon).", "search for low forms with the learned potential PET-MAD and D3(BJ) (140 atoms): 2,277 s on 32 vCPUs (Intel Xeon).", "rev-vdW-DF2 single point in our DFT code, with a search for lower electronic states, 5 runs (140 to 164 atoms): 32 to 93 s each on 16 vCPUs (AMD EPYC, AMD EPYC 9755).", "RPBE single point in our DFT code, with a search for lower electronic states, 5 runs (140 to 164 atoms): 20 to 63 s each on 16 vCPUs (AMD EPYC, AMD EPYC 9755, Intel Xeon).", "HSE06-D3(BJ) single point in our DFT code, with a search for lower electronic states, 3 runs (140 to 142 atoms): 14 to 16 s each on one H200.", "ωB97M-V single point in our DFT code, with a search for lower electronic states, 2 runs (140 to 142 atoms): 20 to 26 s each on one H200.", "HSE06-D3(BJ) single point in our DFT code, with a search for lower electronic states (156 atoms): 339 s on 16 vCPUs (Intel Xeon).", "ωB97M-V single point in our DFT code, with a search for lower electronic states (156 atoms): 1,079 s on 16 vCPUs (Intel Xeon).", "HSE06-D3(BJ) single point in our DFT code, with a search for lower electronic states (164 atoms): 15 s on one H100.", "ωB97M-V single point in our DFT code, with a search for lower electronic states, 2 runs (142 to 164 atoms): 30 to 31 s each on one H100.", "search for a molecule's low forms with the learned potential OrbMol-v2, 3 runs (3 to 22 atoms): 8 to 87 s each on 8 vCPUs (AMD EPYC).", "r²SCAN+rVV10 relaxation of a molecule in our DFT code, with the learned potential OrbMol-v2 choosing the steps, 3 runs (3 to 22 atoms): 14 to 95 s each on 16 vCPUs (AMD EPYC, Intel Xeon).", "r²SCAN+rVV10 single point of a molecule in our DFT code, with a search for lower electronic states, 2 runs (3 to 8 atoms): 32 to 38 s each on 8 vCPUs (AMD EPYC).", "rev-vdW-DF2 single point of a molecule in our DFT code, with a search for lower electronic states, 2 runs (3 to 8 atoms): 18 to 27 s each on 8 vCPUs (AMD EPYC).", "RPBE single point of a molecule in our DFT code, with a search for lower electronic states, 2 runs (3 to 8 atoms): 11 to 14 s each on 8 vCPUs (AMD EPYC).", "HSE06-D3(BJ) single point of a molecule in our DFT code, with a search for lower electronic states (8 atoms): 15 s on one H200.", "ωB97M-V single point of a molecule in our DFT code, with a search for lower electronic states (8 atoms): 19 s on one H200.", "r²SCAN+rVV10 single point of a molecule in our DFT code, with a search for lower electronic states (22 atoms): 94 s on 16 vCPUs (Intel Xeon).", "rev-vdW-DF2 single point of a molecule in our DFT code, with a search for lower electronic states (22 atoms): 60 s on 16 vCPUs (Intel Xeon).", "RPBE single point of a molecule in our DFT code, with a search for lower electronic states (22 atoms): 61 s on 16 vCPUs (Intel Xeon).", "HSE06-D3(BJ) single point of a molecule in our DFT code, with a search for lower electronic states (22 atoms): 103 s on 16 vCPUs (AMD EPYC).", "ωB97M-V single point of a molecule in our DFT code, with a search for lower electronic states (22 atoms): 303 s on 16 vCPUs (Intel Xeon).", "HSE06-D3(BJ) single point of a molecule in our DFT code, with a search for lower electronic states (3 atoms): 20 s on 8 vCPUs (AMD EPYC).", "ωB97M-V single point of a molecule in our DFT code, with a search for lower electronic states (3 atoms): 66 s on 8 vCPUs (AMD EPYC).", "r²SCAN+rVV10 single point of the bulk crystal in our DFT code, with a search for lower electronic states (10 atoms): 4 s on 16 vCPUs (AMD EPYC).", "rev-vdW-DF2 single point of the bulk crystal in our DFT code, with a search for lower electronic states (10 atoms): 5 s on 16 vCPUs (AMD EPYC).", "RPBE single point of the bulk crystal in our DFT code, with a search for lower electronic states (10 atoms): 4 s on 16 vCPUs (AMD EPYC).", "HSE06-D3(BJ) single point of the bulk crystal in our DFT code, with a search for lower electronic states (10 atoms): 13 s on one H200.", "ωB97M-V single point of the bulk crystal in our DFT code, with a search for lower electronic states (10 atoms): 15 s on one H200."]}